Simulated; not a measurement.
{"formula": "Sc2PdSi3", "space_group": "P6/mmm", "property": "optical response and colour of a metal", "method": {"name": "r²SCAN", "program": "dft", "known_error": "In our tests on 21 metals, its reflectance near 633 nm missed the measured one by 4 percentage points in the median, but by 19 to 28 in copper, TiN and AuAl₂, and in an earlier test by 38 in VN."}, "notes": ["The spectrum is that of independent particles, without local fields or spin–orbit coupling. The free electrons' damping isn't calculated, but taken as 0.1 eV. The transitions between bands are smeared by 0.1 eV, and their lifetimes, which would smooth peaks and dips, are left out.", "A reflectance is a flat surface's at normal incidence, and the colour is that of its mirror reflection in daylight. They and ε are means over polarisations. The film is free-standing and has that mean ε, and the sunlight is AM1.5G. The sphere is far smaller than the wavelength, and a value for a range is a mean over photon energy.", "The lowest plasmon is taken as the first energy at which ε₁ rises through zero with an ε₂ under 2, or under 5 if that zero is sharp. The strongest peak of energy loss can lie far higher. Over 8 eV ε₁ often grazes zero, so the plasmon can be many eV wide, and another zero could have counted. Its energy hasn't been tested against measurement."], "caution": "The crystal's structure or ground state is in some doubt; see the notes after the results.", "structure": {"cell": {"a": 7.99, "c": 3.73}, "sites": [["Sc", "1a", 0, 0, 0], ["Sc", "3f", 0.5, 0, 0], ["Pd", "2d", "1/3", "2/3", 0.5], ["Si", "6m", 0.1657, 0.3314, 0.5]], "relaxed_in": "r²SCAN", "starting_structure": "a guess, made by putting other elements into another crystal's structure, and relaxing or resizing it with learned potentials"}, "values": {"unscreened_plasma_energy_of_free_electrons_eV": 3.35, "polarisation_of_plasmon_and_onset": "none, as they are those of the mean ε", "lowest_plasmon_eV": 16.15, "interband_onset_eV": null, "reflectance_percent": {"450 nm": 45, "550 nm": 52, "633 nm": 53, "650 nm": 53}, "permittivity_at_633_nm": {"ε1": 3.5, "ε2": 23}, "interband_ε2": {"0.5 eV": 28, "0.75 eV": 26, "1 eV": 15, "1.25 eV": 21, "1.5 eV": 26, "2 eV": 22, "3 eV": 15, "5 eV": 9.0}, "colour_CIELAB": {"L*": 77, "a*": -2, "b*": 5, "C*": 6}, "sunlight_absorbed_by_an_opaque_piece_percent": 48, "daylight_through_a_10_nm_film_percent": 23, "width_of_hyperbolic_range_eV": 0.0, "absorption_of_a_small_sphere_in_water_um2_per_um3": {"400 to 700 nm": 14, "700 to 1350 nm": 5.0}, "mean_interband_ε2_from_800_to_2500_nm": 22}, "ground_state": {"method": "r²SCAN", "program": "dft", "energy_above_hull_meV_per_atom": 46, "magnetic_order": "none"}, "notes_on_the_results": {"notes": ["The free electrons' plasma energy is 3.35 eV (3.3 across c and 3.4 along c). The mean ε₁ first rises through zero at 0.92 eV, but with an ε₂ of 19 that is too damped to count as a plasmon. The lowest zero that is sharp, or has little loss, is the plasmon at 16.15 eV.", "Up to 8 eV, the mean ε₂ of the transitions between bands has local peaks of 26 at 1.5 eV and 11 at 5.5 eV. It is already over 1 at 0.3 eV, the lowest energy that is looked at, so no onset is given. A clear window, in which it stays under 1 just above the plasmon, is looked for only where the plasmon lies under 5 eV.", "At 633 nm, by axis, ε is 4.0 + 27i across c and 2.4 + 14i along c. Depending on the polarisation, it reflects 56% across c and 45% along c, a contrast of 11 points.", "The absorption of a small sphere of it in water has no strong, clear peak between 0.5 and 5 eV, but rises to 54 μm² per μm³ by 5 eV. The sphere's plasmon needs ε₁ near −3.5 and a small ε₂.", "From 4.81 eV to 5.67 eV, ε₁ is negative for one polarisation and positive for another, and that is the widest of several such stretches. But to count as hyperbolic it has to be larger in size than ε₂ in both, and no such range is 0.05 eV wide. Within that stretch it comes nearest at 5.50 eV, where ε is −3.5 + 12i across c and 2.5 + 9.2i along c.", "The remaining notes are on the crystal's structure and ground state.", "Learned potentials relaxed some other structures of this formula and put them higher, and DFT didn't calculate them, so one may still be lower."]}, "run_times": {"this_property": ["r²SCAN single point with independent-particle optics (12 atoms, 432 k-points, 146 bands, k·p interpolation between the k-points): 76 s on 4 vCPUs (AMD EPYC)."]}}